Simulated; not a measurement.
{"formula": "Mg2TaVO6", "space_group": "P2_1/m", "property": "effective masses", "method": {"name": "r²SCAN+U without spin–orbit coupling or phonons, as the bare bands' conductivity masses, averaged over each edge's carriers at 300 K", "program": "The DFT code and BoltzTraP2 26.3.1"}, "notes": ["A carrier's mass is the harmonic mean over directions.", "The distance to the next band is the least at one k-point, among the states within 0.1 eV of the edge.", "The moments are held in their order, which a real crystal may have lost at 300 K. Another order, even of nearly the same energy, can halve or double a heavy mass.", "Values are capped at 50 mₑ. A heavier mass is only rough, and the interpolation's noise can make it far too light.", "These masses can depend strongly on the U, and with the same U two codes differed by a quarter in one of our tests. Real carriers in such a crystal may hop as small polarons, which are left out.", "The remaining notes are on the crystal's structure and ground state.", "In our tests on oxides, the gap in r²SCAN with a U missed measured ones by 0.5 eV on average, and was about as often too wide as too narrow.", "r²SCAN+U can choose the wrong magnetic order, or give one to a crystal that really has none."], "caution": "Some of these results are doubtful; see the notes after them.", "values": {"electron_mass_mₑ": 2.2, "electron_masses_by_direction_mₑ": {"at 43° from the normal to the ab plane": 1.4, "along b": 1.7, "at 43° from a": "over 50"}, "electron_density_of_states_mass_mₑ": 4.2, "effective_density_of_conduction_states_at_300_K_per_cm3": 2.1e+20, "distance_to_the_next_conduction_band_of_its_spin_eV": 0.06, "hole_mass_mₑ": 9.8, "hole_masses_by_direction_mₑ": {"at 3° from c": 6.4, "at 3° from the normal to the bc plane": 9.7, "along b": 22}, "hole_density_of_states_mass_mₑ": 14, "effective_density_of_valence_states_at_300_K_per_cm3": 1.4e+21, "distance_to_the_next_valence_band_of_its_spin_eV": 0.0}, "structure": {"cell": {"a": 5.149, "b": 7.513, "c": 5.349, "beta": 90.84}, "sites": [["Mg", "2e", 0.0046, 0.25, 0.5387], ["Mg", "2e", 0.5189, 0.25, 0.0695], ["Ta", "2a", 0, 0, 0], ["V", "2d", 0.5, 0, 0.5], ["O", "2e", 0.1347, 0.25, 0.9387], ["O", "2e", 0.3778, 0.25, 0.4333], ["O", "4f", 0.1698, 0.5688, 0.6909], ["O", "4f", 0.3188, 0.5684, 0.1815]], "relaxed_in": "r²SCAN+U (U = 1 eV on V)", "starting_structure": "a calculated one from the Alexandria database"}, "ground_state": {"method": "r²SCAN+U", "program": "dft", "energy_above_hull_meV_per_atom": 91, "magnetic_order": "antiferromagnetic"}, "notes_on_the_results": {"notes": ["Electrons: 1.35 mₑ at 43° from the normal to the ab plane, 1.70 along b and 80 at 43° from a, with a harmonic mean of 2.24. Their density-of-states mass, with all bands and valleys, is 4.16 mₑ. At the edge's own wavevector, the next band of its spin lies 0.24 eV higher. Among the states within 0.1 eV of the edge, that vertical distance falls to about 0.06 eV.", "Two bands of one spin meet at the valence top.", "The gap of these bands, 1.47 eV, is well under HSE06's, 2.88, but HSE06 can overstate the gaps of such compounds, so either may be the nearer.", "The magnetic cell is twice as large as the crystal's primitive cell. That folds the bands, so the next band can be the same one, brought from another wavevector."], "on_the_method": {"known_error": "We have no test on magnets or on bands as narrow as its holes', whose masses depend strongly on the functional and the U, and whose real carriers often hop as small polarons."}}, "run_times": {"this_property": ["r²SCAN+U single point with band energies, 7 runs (40 atoms, 96 k-points, spin-polarised): from 34 s (bands at 24 k-points) to 5.4 min (bands at 261 k-points) on 16 vCPUs, summing to 16 min.", "BoltzTraP2, band interpolation and Boltzmann transport (40 atoms, 12 bands, 565 irreducible k-points): 22 s on 4 vCPUs (AMD EPYC).", "Together these used 4.3 vCPU-hours."]}}